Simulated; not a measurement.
{"formula": "ZrPdCuAl", "space_group": "P6_3mc", "property": "orbital make-up of the electronic states", "method": {"name": "r²SCAN, with Löwdin's projections of the states", "program": "our DFT code", "known_error": "In our tests on 61 crystals, our DFT code and VASP agreed within 0.05 eV on a centre and 1 point on a share nine times in ten, but another choice of orbitals often changes a share by 10 to 60% of itself, and typically moves a centre by 0.1 eV, or by 0.3 for an early metal's d and 0.7 for a metal's p."}, "notes": ["Our DFT code projects the states on free atoms' orbitals, made orthogonal by Löwdin's method, and our own script averages over energy, so counts and shares are approximate.", "A shell's centre is the mean energy of the middle 80% of its filled states, over all its element's atoms, and its marks are the means around their 10% and 90% points. Its count includes its share of the bonds, so a formally empty shell has one too.", "Energies are from the Fermi level, and states are counted down to −12 eV, or −17 for Zr 4d and Al 3p. A shell may have gaps between its marks, so its centre is a mean and needn't be a level. Weight in a distant band can pull a mark far out, and the centre too.", "Densities of states are of both spins, and are converged to about 5%, except beside narrow peaks and in dips. Those at the Fermi level are averaged over about 0.1 eV, so beside a steep edge they take in its tail.", "The rest of the states lies in shells that aren't named, such as most elements' outer s, or in no orbital, as between the atoms. Most metals' empty p shells aren't projected on, so their neighbours' counts and shares take in part of that weight."], "structure": {"cell": {"a": 4.273, "c": 8.234}, "sites": [["Zr", "2b", "1/3", "2/3", 0], ["Pd", "2b", "1/3", "2/3", 0.3357], ["Cu", "2b", "1/3", "2/3", 0.667], ["Al", "2a", 0, 0, 0.2509]], "relaxed_in": "r²SCAN", "starting_structure": "a calculated one from the Open Quantum Materials Database"}, "values": {"filled_shells": {"Zr 4d": {"electrons_per_atom": 3.0, "centre_eV": -2.38, "lower_mark_eV": -5.5, "upper_mark_eV": -0.3}, "Pd 4d": {"electrons_per_atom": 9.2, "centre_eV": -4.05, "lower_mark_eV": -5.3, "upper_mark_eV": -2.5}, "Cu 3d": {"electrons_per_atom": 9.7, "centre_eV": -3.52, "lower_mark_eV": -4.6, "upper_mark_eV": -2.7}, "Al 3p": {"electrons_per_atom": 2.5, "centre_eV": -2.92, "lower_mark_eV": -5.9, "upper_mark_eV": -0.5}}, "states_at_the_fermi_level_per_eV_per_atom": 0.64, "mean_states_per_eV_per_atom_in_ranges_from_the_fermi_level": {"−1.5 to 0 eV": 0.54, "−0.3 to 0 eV": 0.48, "0 to 0.3 eV": 0.54, "0 to 1.5 eV": 0.34}, "shares_at_the_fermi_level_percent": {"Zr 4d": 51, "Al 3p": 21, "Pd 4d": 12, "Cu 3d": 7, "the rest": 9}, "states_at_the_fermi_level_per_eV_per_atom_of_its_element": {"Zr 4d": 1.29, "Pd 4d": 0.32, "Cu 3d": 0.18, "Al 3p": 0.53}}, "ground_state": {"method": "r²SCAN", "program": "our DFT code", "energy_above_hull_meV_per_atom": 28, "magnetic_order": "none"}, "notes_on_the_results": {"notes": ["Within 1.5 eV of the Fermi level the density of states, per eV and atom and averaged over about 0.1 eV, is highest (0.73) at −0.50 eV. Within 1.5 eV of the Fermi level it is lowest (0.18) at +1.30 eV."]}, "run_times": {"this_property": ["Our DFT code, r²SCAN single point with density of states (8 atoms, 500 k-points, 2,592-point k-mesh for the density of states): 38 s on 4 vCPUs (AMD EPYC)."]}}